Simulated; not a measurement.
{"formula": "FeCo2Al3", "space_group": "P4/mmm", "property": "magnetic moments under pressure", "method": {"name": "r²SCAN, from cells of slightly less and more volume with the shape and atoms relaxed, at 0 K", "program": "dft", "known_error": "In our tests of r²SCAN on three strongly magnetic metals, the net moment's fall with pressure was within 12% of the measured one in two of them, but three times too small in YFe₂, and in 29 crystals whose d ln m/d ln V was 1 or more, another meta-GGA found no magnetic order in half, and typically differed by a factor of two in the rest."}, "notes": ["The remaining notes are on the crystal's structure and ground state.", "r²SCAN puts the magnetic metals Cr, Fe and Co too low in energy beside many of their compounds, so one that has been made can seem unstable, most of all where that element is among its competing phases.", "r²SCAN can give a metal moments that are too large, or that the real one lacks, and can choose the wrong order."], "structure": {"cell": {"a": 2.791, "c": 9.054}, "sites": [["Fe", "1a", 0, 0, 0], ["Co", "2g", 0, 0, 0.3398], ["Al", "1d", 0.5, 0.5, 0.5], ["Al", "2h", 0.5, 0.5, 0.179]], "relaxed_in": "r²SCAN", "starting_structure": "a calculated one from the Alexandria database"}, "values": {"log_moment_slope_with_log_volume": 2.54, "hydrostatic_bulk_modulus_GPa": 158}, "ground_state": {"method": "r²SCAN", "program": "dft", "energy_above_hull_meV_per_atom": 12, "magnetic_order": "antiferromagnetic"}, "notes_on_the_results": {"notes": ["With 2% less and more volume (steps of 0.02 in ln V), and the shape and atoms relaxed, in the same magnetic order, the pressure changes by +3.30 and −3.00 GPa, which is a bulk modulus of 158 GPa. Each 1% of volume changes a by 0.28% and c by 0.43%.", "The integral of the spin density's size, which is 0.63 μB per atom, changes by −5.01% when squeezed and by +5.15% when stretched, so d ln m/d ln V is 2.54."]}, "run_times": {"this_property": ["r²SCAN relaxation in a fixed cell, 5 runs (12 atoms, 648 k-points, spin-polarised): from 10 s (1 step) to 18 s (4 steps) on 16 vCPUs (AMD EPYC), summing to 73 s."]}}